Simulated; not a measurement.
{"formula": "Cu2ZnGeSe4", "space_group": "I-4", "property": "relaxed structure and ground state", "method": {"name": "optB86b-vdW", "program": "VASP 6.6.1", "in_general": "The crystal is relaxed with density functional theory in VASP, a plane-wave PAW code, using optB86b-vdW, a nonlocal van der Waals functional, with spin. DFT starts from a learned potential's guess (PET-MAD or PET-OMat) where that lies near the starting structure, and from the starting structure too where the guess goes far. A few collinear magnetic orders are tried wherever a moment survives, and the relaxation keeps the starting symmetry unless such an order lowers it. All this is at 0 K, for perfectly ordered crystals, without zero-point energy, spin–orbit coupling or a Hubbard U. VASP gives the energies, forces and stresses, and our own optimiser moves the atoms and the cell, with the stress corrected for the finite cutoff."}, "values": {"volume_Å3_per_atom": 22.11, "density_g_per_cm3": 5.45, "formation_energy_eV_per_atom": -0.334, "band_gap_eV": 0.0, "magnetic_order": "none"}, "structure": {"cell": {"a": 5.63, "c": 11.163}, "sites": [["Cu", "2a", 0, 0, 0], ["Cu", "2c", 0, 0.5, 0.25], ["Zn", "2b", 0, 0, 0.5], ["Ge", "2d", 0, 0.5, 0.75], ["Se", "8g", 0.2438, 0.2465, 0.1249]], "relaxed_in": "optB86b-vdW", "starting_structure": "a calculated one from the Open Quantum Materials Database", "before_relaxation": {"space_group": "I-4", "cell": {"a": 5.679, "c": 11.235}, "sites": [["Cu", "2a", 0, 0, 0], ["Cu", "2c", 0, 0.5, 0.25], ["Zn", "2b", 0, 0, 0.5], ["Ge", "2d", 0, 0.5, 0.75], ["Se", "8g", 0.2434, 0.2463, 0.1252]]}}, "notes_on_the_results": {"notes": ["Relaxed Cu₂ZnGeSe₄: space group I-4, 8 atoms in the primitive cell, 22.11 Å³ per atom, 5.45 g/cm³", "Neighbours: Cu1 has 4 Se at 2.40 Å [CuSe₄ tetrahedron]. Cu2 has 4 Se at 2.42 Å [CuSe₄ tetrahedron]. Zn has 4 Se at 2.46 Å [ZnSe₄ tetrahedron]. Ge has 4 Se at 2.44 Å [GeSe₄ tetrahedron]. Se has 2 Cu at 2.40 and 2.42 Å, 1 Ge at 2.44 Å and 1 Zn at 2.46 Å. The shortest Cu–Cu distance is 3.96 Å, Cu–Zn 3.96 Å, Cu–Ge 3.96 Å and Zn–Ge 3.96 Å.", "Formation energy: −0.334 eV per atom, from fcc Cu (space group Fm-3m), hcp Zn (space group P6_3/mmc), Ge (space group Fd-3m) and trigonal Se (space group P3_121).", "Magnetism: no moments. No lower state came from starting with parallel spins.", "Band gap (optB86b-vdW): none, or under 0.05 eV, as the valence and conduction bands touch or nearly do. They are at most 0.01 eV apart, and the search goes no further. The density of states at the Fermi level, averaged over about 0.1 eV, is under 0.02 per eV per atom."]}, "run_times": {"this_calculation": ["The learned potential PET-MAD, first guess at the structure, which DFT may not use (8 atoms): 13 s on 4 vCPUs (AMD EPYC).", "VASP, optB86b-vdW single point, 4 runs (8 atoms): from 34 s (32 k-points, spin-polarised, light settings) to 77 s (128 k-points, spin-polarised, light settings) on 16 vCPUs, summing to 3.5 min.", "The learned potential PET-OMat, finite-difference Hessian to precondition DFT's relaxation (8 atoms): 10 s on 4 vCPUs (Intel Xeon).", "VASP, optB86b-vdW relaxation (8 atoms, 128 k-points, 3 steps): 2.7 min on 16 vCPUs (AMD EPYC).", "VASP, optB86b-vdW single point with band energies (8 atoms, 245 k-points, bands at 507 k-points): 6.0 min on 16 vCPUs (AMD EPYC).", "Together these used 3.3 vCPU-hours."]}}